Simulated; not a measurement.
{"formula": "AgZnNi2F8", "space_group": "C2/m", "property": "Bader charges", "method": {"name": "r²SCAN+U (U = 2.4 eV on Ni), with Bader's analysis of the density", "program": "our DFT code", "known_error": "In our tests on over 100 crystals, our DFT code's and VASP's mean charges of an element differed by 0.01 e in the median, and by about 0.3 e at most, in perchlorates, where our DFT code's match a calculation with all the electrons."}, "notes": ["Sites are numbered by element in the order of the structure's list, and are given only where an element's atoms differ by 0.05 e or more.", "A Bader charge is not an oxidation state: in a salt it's usually smaller, and in an alloy it also counts how the atoms share the space.", "Our own script averages the atoms' charges, and gives any maximum of the density on a bond between two like atoms of a non-metal or metalloid to those atoms.", "The remaining notes are on the crystal's structure and ground state.", "r²SCAN+U can choose the wrong magnetic order, or give one to a crystal that really has none."], "caution": "The crystal's structure or ground state is in some doubt; see the notes after the results.", "structure": {"cell": {"a": 6.753, "b": 6.711, "c": 6.414, "beta": 92.6}, "sites": [["Ag", "2a", 0, 0, 0], ["Zn", "2c", 0, 0, 0.5], ["Ni", "4i", 0.498, 0, 0.2582], ["F", "4g", 0, 0.3171, 0], ["F", "4h", 0, 0.3054, 0.5], ["F", "4i", 0.2022, 0, 0.2612], ["F", "4i", 0.2131, 0, 0.7174]], "relaxed_in": "r²SCAN+U (U = 2.4 eV on Ni)", "starting_structure": "a calculated one from the Alexandria database"}, "values": {"mean_charges_e": {"Ag": 1.28, "Zn": 1.54, "Ni": 1.52, "F": -0.73}, "charges_of_unlike_sites_e": {"F1": -0.71, "F2": -0.76, "F3": -0.71, "F4": -0.76}, "mean_basin_volumes_Å3": {"Ag": 14.7, "Zn": 8.5, "Ni": 9.1, "F": 13.0}}, "ground_state": {"method": "r²SCAN+U", "program": "our DFT code", "energy_above_hull_meV_per_atom": 36, "magnetic_order": "antiferromagnetic", "kind_of_order_is_decided_in_this_method": false}, "notes_on_the_results": {"notes": ["The remaining notes are on the crystal's structure and ground state.", "The magnetic order is undecided, since the lowest states are too close to rank with confidence.", "The gap depends on the order: in r²SCAN+U and on the same k-points, another state, with a net moment of 3.0 μB per formula unit, has a gap that is 0.07 eV narrower.", "The crystal has moments on Ag, which has no U, and in our tests on such compounds the gap in r²SCAN+U was typically a third of HSE06's."]}, "run_times": {"this_property": ["Our DFT code, r²SCAN+U single point with Bader charges (24 atoms, 128 k-points, spin-polarised): 45 s on 16 vCPUs (AMD EPYC)."]}}